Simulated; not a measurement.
{"formula": "RbKAuSb", "space_group": "Ama2", "property": "relaxed structure and formation energy", "method": {"name": "r²SCAN+rVV10", "program": "dft"}, "notes": ["A learned potential took the relaxation's first steps, and DFT finished it. No distortion of lower symmetry was looked for, except any that an order of spins or orbitals brings, so the crystal may be unstable against one.", "The values with spin–orbit coupling rest on a further run, with no atom moved. All the others leave it out.", "The hull is built from a list of measured and predicted phases of these elements, in the same method. Most of those were relaxed by a learned potential and then loosely by DFT, which in a few left the potential's cell as it was.", "In our tests the cohesive energies of 22 transition metals missed by 0.4 eV per atom on average, and a compound carries its elements' errors in proportion.", "The formation energy is relative to bcc Rb, bcc K, fcc Au and rhombohedral Sb.", "The gap in r²SCAN+rVV10 is typically 20 to 30% too narrow, by our tests."], "values": {"formation_energy_eV_per_atom": -0.574, "energy_above_hull_meV_per_atom": 6, "cohesive_energy_eV_per_atom": 2.66, "band_gap_eV": 1.31, "gap_is_direct": false, "least_direct_gap_eV": 1.35, "density_g_per_cm3": 5.29, "volume_Å3_per_atom": 34.81, "magnetic_order": "none", "formation_energy_with_spin_orbit_eV_per_atom": -0.567, "band_gap_with_spin_orbit_eV": 1.22, "least_direct_gap_with_spin_orbit_eV": 1.27, "dimensions_of_bonding": 3, "is_polar": true, "nearest_neighbours_Å": {"Au–Sb": 2.66, "K–Au": 3.52, "Rb–K": 3.59}, "neighbours": {"Rb": "5 K at 3.59 to 4.31 Å, 4 Au (2 at 3.61 and 2 at 4.05 Å), 4 Sb (1 at 3.62, 1 at 3.67 and 2 at 3.80 Å) and 2 Rb at 4.27 Å", "K": "4 Au (2 at 3.52 and 2 at 4.21 Å), 5 Rb at 3.59 to 4.31 Å, 4 Sb (1 at 3.60, 1 at 3.68 and 2 at 3.81 Å) and 2 K at 4.27 Å", "Au": "2 Sb at 2.66 Å (176° apart), 2 Au at 3.32 Å, 4 K (2 at 3.52 and 2 at 4.21 Å) and 4 Rb (2 at 3.61 and 2 at 4.05 Å)", "Sb": "2 Au at 2.66 Å (77° apart), 4 K (1 at 3.60, 1 at 3.68 and 2 at 3.81 Å) and 4 Rb (1 at 3.62, 1 at 3.67 and 2 at 3.80 Å)"}, "lowest_mixture_of_other_formulas": [{"formula": "K2AuSb", "space_group": "Cmcm", "share_of_atoms": 0.5, "formation_energy_eV_per_atom": -0.582, "structure_is_from": "the Materials Project"}, {"formula": "Rb2AuSb", "space_group": "Cmcm", "share_of_atoms": 0.5, "formation_energy_eV_per_atom": -0.575, "structure_is_by_analogy": true}], "energy_above_that_mixture_meV_per_atom": 5}, "structure": {"cell": {"a": 6.635, "b": 7.874, "c": 10.66}, "sites": [["Rb", "4b", 0.25, 0.1708, 0], ["K", "4b", 0.25, 0.1703, 0.3366], ["Au", "4a", 0, 0, 0.677], ["Sb", "4b", 0.25, 0.2631, 0.6676]], "relaxed_in": "r²SCAN+rVV10", "before_relaxation": {"source": "a calculated one from the Open Quantum Materials Database", "space_group": "Ama2", "cell": {"a": 6.813, "b": 8.005, "c": 10.856}, "sites": [["Rb", "4b", 0.25, 0.1656, 0], ["K", "4b", 0.25, 0.1653, 0.341], ["Au", "4a", 0, 0, 0.6748], ["Sb", "4b", 0.25, 0.26, 0.6685]]}}, "notes_on_the_results": {"notes": ["The crystal lies 6 meV per atom above another structure of this formula, one from OQMD in space group P2_1/m. That structure has a formation energy of −0.581 eV per atom and 34.5 Å³ per atom, and is listed with 8 atoms in its primitive cell. On its own mesh of k-points, that structure's gap is 1.2 eV in r²SCAN+rVV10.", "No moments survive from a start with parallel spins.", "The band gap is indirect, from the zone-boundary point k = (0, 0, 1) to Γ. The least direct gap lies at Γ. Here k is in the reciprocal axes of the conventional cell."], "on_the_method": {"known_error": "On compounds with a large volume per atom in our tests, it missed measured formation enthalpies by 0.06 eV per atom and volumes by 1.7% on average. Its competing phases and elements may have used any of our builds. Put on one zero, their energies agreed within 0.13 meV per atom in nine of ten, but about one magnetic run in fifty ended in another state."}}, "run_times": {"relaxation_and_ground_state": ["The learned potential PET-MAD, first guess at the structure, which DFT may not use (8 atoms): 12 s on 4 vCPUs (Intel Xeon).", "r²SCAN+rVV10 single point, 3 runs (8 atoms): from 12 s (3×3×3 k-mesh) to 26 s (144 k-points) on 4 vCPUs (Intel Xeon), summing to 61 s.", "r²SCAN+rVV10 relaxation (8 atoms, 36 k-points, 7 steps): 32 s on 4 vCPUs (Intel Xeon).", "r²SCAN+rVV10 single point with band energies, 2 runs (8 atoms, 36 k-points): 25 s (bands at 23 k-points) and 34 s (bands at 53 k-points) on 4 vCPUs (Intel Xeon).", "r²SCAN+rVV10+SOC single point with band energies (8 atoms, 3×3×3 k-mesh, bands at 11 k-points): 13 s on 16 vCPUs (Intel Xeon).", "Together these used 14 vCPU-minutes."]}}